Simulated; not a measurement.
{"formula": "La6AlSi2", "space_group": "Immm", "property": "Bader charges", "method": {"name": "r²SCAN, with Bader's analysis of the density", "program": "our DFT code", "known_error": "In our tests on over 100 crystals, our DFT code's and VASP's mean charges of an element differed by 0.01 e in the median, and by about 0.3 e at most, in perchlorates, where our DFT code's match a calculation with all the electrons."}, "notes": ["Sites are numbered by element in the order of the structure's list, and are given only where an element's atoms differ by 0.05 e or more.", "A Bader charge is not an oxidation state: in a salt it's usually smaller, and in an alloy it also counts how the atoms share the space.", "Our own script averages the atoms' charges, and gives any maximum of the density on a bond between two like atoms of a non-metal or metalloid to those atoms.", "Electrons between the atoms, as in an electride, count as an atom's unless the density has a maximum there."], "structure": {"cell": {"a": 9.986, "b": 10.416, "c": 10.643}, "sites": [["La", "8l", 0, 0.2012, 0.2436], ["La", "8m", 0.2892, 0, 0.3223], ["La", "8n", 0.268, 0.1792, 0], ["Al", "2a", 0, 0, 0], ["Al", "2c", 0.5, 0.5, 0], ["Si", "4g", 0, 0.3777, 0], ["Si", "4j", 0.5, 0, 0.1112]], "relaxed_in": "r²SCAN", "starting_structure": "a calculated one from the Alexandria database"}, "values": {"mean_charges_e": {"La": 0.84, "Al": -1.9, "Si": -1.56}, "charges_of_unlike_sites_e": {"La1": 0.68, "La2": 0.94, "La3": 0.88, "Al1": -1.78, "Al2": -2.02}, "mean_basin_volumes_Å3": {"La": 29.8, "Al": 40.2, "Si": 28.8}}, "ground_state": {"method": "r²SCAN", "program": "our DFT code", "energy_above_hull_meV_per_atom": 20, "magnetic_order": "none"}, "run_times": {"this_property": ["Our DFT code, r²SCAN single point with Bader charges (18 atoms, 192 k-points): 23 s on 16 vCPUs (AMD EPYC)."]}}